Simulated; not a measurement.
{"formula": "RhTeCl", "space_group": "C2/m", "property": "electronic permittivity and Born charges", "method": {"name": "HSE06 perturbation theory, with the ions held, on the structure from r²SCAN+rVV10", "program": "dft", "known_error": "In our tests of HSE06 on 19 crystals without moments, the electronic permittivity was typically 2% from the measured one, and at worst 35% too low."}, "notes": ["The indices and the reflectance, at normal incidence, hold well below the gap and above the vibrations, and the polarisability is by Clausius and Mossotti's relation. A single permittivity is a mean over directions, and the single index and the reflectance follow from the mean electronic permittivity. The principal indices are listed lowest first, and the birefringence is their spread.", "Tensors have x along a and y in the plane of a and b, and a Born tensor is that of the atom at its site's listed position, with a row for each direction of the field.", "The structure's stability wasn't tested in HSE06.", "The values leave out spin–orbit coupling."], "caution": "Some of these results are doubtful; see the notes after them.", "values": {"electronic_permittivity": 8.6, "refractive_index": 2.93, "principal_refractive_indices": [2.478, 3.026, 3.24], "birefringence": 0.762, "reflectance_below_the_gap": 0.241, "electronic_polarisability_Å3_per_formula_unit": 11.9, "electronic_permittivity_tensor": [[7.64, 0, -1.51], [0, 10.5, 0], [-1.51, 0, 7.66]], "born_charges_e": [{"site": "Rh", "mean": 0.88, "tensor": [[0.47, 0, -0.86], [0, 0.73, 0], [-0.57, 0, 1.45]]}, {"site": "Te", "mean": 1.0, "tensor": [[0.75, 0, 0.12], [0, 1.49, 0], [0.07, 0, 0.77]]}, {"site": "Cl", "mean": -1.89, "tensor": [[-1.22, 0, 0.74], [0, -2.22, 0], [0.51, 0, -2.22]]}]}, "structure": {"cell": {"a": 13.031, "b": 3.665, "c": 6.661, "beta": 118.63}, "sites": [["Rh", "4i", 0.2485, 0, 0.2532], ["Te", "4i", 0.3664, 0, 0.0348], ["Cl", "4i", 0.1316, 0, 0.464]], "relaxed_in": "r²SCAN+rVV10", "starting_structure": "a calculated one from the Materials Project"}, "ground_state": {"method": "r²SCAN+rVV10", "program": "dft", "energy_above_hull_meV_per_atom": 0, "magnetic_order": "none"}, "notes_on_the_results": {"notes": ["Light that passes straight through the layers has indices of 2.970 and 3.240, which differ by 0.270.", "Where the gap without exact exchange is narrow or closed, as it is here, HSE06's electronic permittivity can be far off.", "The remaining notes are on the crystal's structure and ground state.", "In our tests on compounds of Rh, Ir, Pd, Pt or Au with oxygen or a halogen, so narrow a gap in r²SCAN+rVV10 was typically 45 to 65% narrower than HSE06's, which may itself be too wide."]}, "run_times": {"this_property": ["HSE06 single point (6 atoms, 60 k-points): 19 s on 16 vCPUs (Intel Xeon).", "HSE06 DFPT permittivity and Born charges with their ground state (6 atoms, 60 k-points, further k-points of its own for the field's response): 2.2 min on 16 vCPUs (Intel Xeon).", "Together these used 41 vCPU-minutes."]}}